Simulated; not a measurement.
{"formula": "SbOF3", "space_group": "P-1", "property": "point defect", "of": {"defect": "interstitial Sb"}, "method": {"name": "r²SCAN+rVV10 supercell at one k-point, searched from several starting structures in PBEsol, corrected for its size, and set against HSE06's band edges", "program": "VASP 6.6.1, with our DFT code for the band edges and the permittivity, and pydefect 0.10.1 for the correction"}, "notes": ["Charges from +3 to +1 were calculated, in a supercell of 60 atoms whose images lie 9.6 Å apart. There, at one mean-value k-point, away from Γ, VASP relaxed twelve defect structures with PBEsol, and then, with r²SCAN+rVV10, the best at each charge that the defect held. A relaxation stops, often at its first step in the second functional, once it is predicted to gain under 4 meV more in the first or 8 meV in the second, and that gain is counted. One that runs out of steps may have up to 50 meV left. The size correction (after Kumagai and Oba) uses a static permittivity of 2.9 to 7.2 by axis.", "Each charge's spin was chosen at a k-point that splits degenerate levels, and in PBEsol unless another came close there, so a higher one may be the true one. Only its likeliest places were calculated, so a lower one may have been missed. Only the nearest neighbours are listed, so longer bonds may be left out.", "The remaining notes are on the crystal's structure and ground state.", "The gap of a halide in r²SCAN+rVV10 is typically 25 to 35% too narrow, by our tests."], "caution": "Some of these results are doubtful; see the notes after them.", "values": {"stable_charges": null, "transition_levels": null, "formation_energy_with_fermi_level_at_valence_band_top_eV": null, "formation_energy_with_fermi_level_in_mid_gap_eV": null}, "structure": {"cell": {"a": 5.428, "b": 7.787, "c": 8.277, "alpha": 95.44, "beta": 115.02, "gamma": 100.42}, "sites": [["Sb", "2i", 0.0284, 0.0281, 0.2103], ["Sb", "2i", 0.0877, 0.3159, 0.5736], ["O", "2i", 0.0314, 0.7688, 0.6785], ["O", "2i", 0.1288, 0.8903, 0.3969], ["F", "2i", 0.0641, 0.8587, 0.0159], ["F", "2i", 0.184, 0.4475, 0.8003], ["F", "2i", 0.2336, 0.559, 0.5192], ["F", "2i", 0.3437, 0.1038, 0.9061], ["F", "2i", 0.4011, 0.1293, 0.2699], ["F", "2i", 0.4458, 0.2766, 0.6463]], "relaxed_in": "r²SCAN+rVV10", "starting_structure": "a calculated one from the Alexandria database"}, "ground_state": {"method": "r²SCAN+rVV10", "program": "our DFT code", "energy_above_hull_meV_per_atom": 33, "magnetic_order": "none"}, "notes_on_the_results": {"notes": ["The band edges are HSE06's, by our DFT code, 4.9 eV apart. Aligned by the mean electrostatic potential, HSE06's valence-band top lies 0.96 eV below r²SCAN+rVV10's, and its conduction-band bottom 0.39 eV above r²SCAN+rVV10's, whose gap is 3.55 eV with the supercell's settings. These values leave out spin–orbit coupling, which hardly changes the ground state's gap. Unless it is said below, a deep level stays put while those edges move, so its depth changes by that edge's shift.", "The defect's levels aren't settled, since at a charge of +3 a run didn't finish or didn't settle.", "The study goes on without counting those runs of the defect, so none of the numbers below is settled. As the Fermi level rises through the gap, the defect's charge goes from +3 to +1, then 0. (+3/+1) lies 1.83 eV above the valence-band top and 3.07 eV below the conduction-band bottom. It takes more than one electron at once (negative U), and there the charge +2 lies 0.42 eV higher. (+1/0) isn't settled: at a charge of 0, its electron might trap itself in so polar a crystal, and no distortion that would trap it was calculated. It isn't known whether the defect can turn negative.", "At a charge of +3, it has 5 F at 2.04 to 2.27 Å. At a charge of +1, it has 2 F at 1.95 to 2.10 Å and 2 O at 2.07 to 2.46 Å, and one F atom has moved 1.7 Å off its site.", "Formation energy, not settled: 1.88 eV with the Fermi level in mid-gap (−4.22 eV at the valence-band top and 4.08 eV or less at the conduction-band bottom), with a chemical potential, counted from the element at 0 K, of −4.12 eV for Sb, in equilibrium with solid SbF₅ (structure by analogy), solid SbO₂F from our own calculations and solid Sb₇F₂₉ from the Materials Project. By these energies the crystal can't form from F₂ and O₂ at 1000 K and 1 bar (−1.09 eV for F and −1.10 eV for O), so, of the growths that its competing phases allow, the one that needs the least of those gases is taken, whether or not it is the best. Where the energy is below zero, the defect would form until it had moved the Fermi level. These energies put the crystal 33 meV per atom above its competing phases of other formulas, so it is taken as level with them, which narrows the chemical potentials' range or fixes them.", "At a charge of +3 the defect can capture an electron from the conduction-band bottom, which frees 2.65 eV. Its luminescence isn't settled, since its levels aren't, so these numbers are only for information. The atoms then move, by 8.5 amu^½ Å in mass-weighted distance, and give 1.09 eV to phonons, so the emission peaks at 1.56 eV. Of that relaxation, 0.28 eV is the correction for the cell's size, mostly for the ions' polarisation beyond it. The motion and its forces are only those within the cell. By the forces that set off that motion, the phonons' mean energy is 29 meV, and so the Huang–Rhys factor is 37. That makes the band 0.42 eV wide at half its height in the cold, and 0.59 eV at 300 K. The two states' parabolas cross 0.56 eV up, which is the classical barrier to capture without light. Any error in HSE06's gap passes into these energies. This capture is at the level (+3/+2), 2.25 eV above the valence-band top and 2.65 eV below the conduction-band bottom. That isn't among the levels above, since the state at a charge of +2 misses being stable by 0.42 eV where it comes nearest. In that state, with one unpaired electron and 37% of the atoms' spin on one Sb, it has 4 F at 1.91 to 2.23 Å, and one F atom has moved 0.9 Å towards it.", "At a charge of +3 and +1 at least one starting structure didn't settle, or rearranged the whole cell, and is left out. The search stops at a charge of +3, though the defect has more electrons to lose. So a level may be missing, and the formation energy too high where the Fermi level is low.", "These further numbers aren't settled. With a calculated band mass of 0.68 free-electron masses, a hydrogen-like model would bind the electron at a charge of 0 by roughly 0.35 eV, though it doesn't hold for so tight an orbit.", "The remaining notes are on the crystal's structure and ground state.", "The crystal's relaxation moved far from the starting structure.", "Another structure of this formula, one built by analogy with a form of IOF₃, in space group P2_12_12_1, whose strongest bonds, judged by their lengths, form a three-dimensional network, lies 27 meV per atom below the crystal."], "on_the_method": {"known_error": "This sort of defect wasn't checked systematically, but donors' levels deeper than 0.1 eV were 0.4 eV from measured ones on average, and anion vacancies' 0.6 eV; formation energies were 0.5 eV off for Schottky and Frenkel pairs, nearly all in halides, and a like calculation of neutral oxygen vacancies was 0.8 eV off."}}, "run_times": {"this_property": ["Our DFT code, r²SCAN single point (20 atoms, 40 k-points): 17 s on 4 vCPUs (AMD EPYC).", "Our DFT code, r²SCAN single point (20 atoms, 140 k-points): 16 s on 16 vCPUs (AMD EPYC).", "Our DFT code, r²SCAN single point with band energies, 2 runs (20 atoms, 40 k-points): 8 s (bands at 14 k-points) and 24 s (bands at 128 k-points) on 16 vCPUs (AMD EPYC).", "Our DFT code, HSE06 single point with band energies (20 atoms, 18 k-points, bands at 1 k-point): 51 s on 16 vCPUs (AMD EPYC).", "Our DFT code, r²SCAN single point with band energies (20 atoms, 72 k-points, bands at 4 k-points): 8 s on 16 vCPUs (AMD EPYC).", "Our DFT code, r²SCAN DFPT Γ-point phonons, permittivity and Born charges with their ground state (20 atoms, 40 k-points, further k-points of its own for the field's response): 82 s on 16 vCPUs (Intel Xeon).", "pydefect, finite-size charge corrections, 19 runs: 2 to 3 s each on 4 vCPUs (AMD EPYC), summing to 39 s.", "Its runs, timed or not, include those on the perfect crystal, and any on an element, but not those behind its hull of competing phases."]}}